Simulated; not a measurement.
{"formula": "CoRu3", "space_group": "P-6m2", "property": "dilute substitutional solute", "of": {"solute": "Pt"}, "method": {"name": "r²SCAN supercell, relaxed in a fixed cell and corrected for its strain", "program": "our DFT code", "known_error": "In pure non-magnetic metals, plain r²SCAN missed 22 measured heats of solution by 0.13 eV on average and up to 0.5, 32 changes of volume by 0.6 Å³ and up to 3.8, with transition metals' the worst, and 18 bindings with a vacancy by 0.07 eV and up to 0.2, and all three heats at saturation were 0.3 to 0.7 eV too high; no compound was checked; no magnet was checked in this functional."}, "notes": ["One atom of Pt took the place of one of Co or Ru in a ferromagnetic supercell of 48 atoms that repeats every 9.3 Å, and the atoms were relaxed in the fixed cell. Each of three unlike sites was calculated.", "No site between the atoms was calculated. Each relaxation kept its starting symmetry, so a lower form with less would have been missed. Zero-point motion and the entropy of vibrations are left out.", "An element's sites are numbered in the order in which the structure lists them.", "The remaining notes are on the crystal's structure and ground state.", "r²SCAN puts the magnetic metals Cr, Fe and Co too low in energy beside many of their compounds, so one that has been made can seem unstable, most of all where that element is among its competing phases.", "r²SCAN can give a metal moments that are too large, or that the real one lacks, and can choose the wrong order."], "structure": {"cell": {"a": 2.677, "c": 8.337}, "sites": [["Co", "1a", 0, 0, 0], ["Ru", "1b", 0, 0, 0.5], ["Ru", "2h", "1/3", "2/3", 0.2462]], "relaxed_in": "r²SCAN", "starting_structure": "an ordered model of a disordered alloy, made by putting other elements into a structure from the Materials Project or the Crystallography Open Database and relaxing it with the learned potential PET-OMat"}, "values": {"replaces": "Co", "heat_of_solution_from_its_element_eV": -0.64, "chemical_potential_of_the_replaced_atom_for_that_heat_from_its_element_eV": 0.0, "heat_of_solution_at_saturation_eV": -0.17, "change_of_volume_Å3_per_solute_atom": 4.7, "solute_moment_μB": 0.1}, "ground_state": {"method": "r²SCAN", "program": "our DFT code", "energy_above_hull_meV_per_atom": 108, "magnetic_order": "ferromagnetic"}, "repeats": [{"of": "a solute", "report": ["Pt as a solute, by VASP in r²SCAN, with the atoms where our DFT code left them, and our DFT code's values in brackets: its heat of solution is −0.66 eV (−0.64), its heat at saturation is −0.19 eV (−0.17) and it changes the volume by 4.6 Å³ (4.7).", "Only the sites that gave those values were repeated. The repeat keeps the first calculation's atoms and supercell, so it doesn't show whether a lower form was missed, or test the supercell's size. It takes the first calculation's corrections for finer k-points and for the cell's swelling, its bulk modulus, and its chemical potentials as counted from the elements."], "run_times": {"this_calculation": ["Our DFT code, r²SCAN single point (4 atoms, 324 k-points, spin-polarised): 11 s on 4 vCPUs (AMD EPYC)."]}}], "notes_on_the_results": {"notes": ["Its heat of solution on Co is −0.64 eV, counted from fcc Pt (space group Fm-3m), so dissolving it gives off heat. That is for the growth of the host that favours the solute most, with a chemical potential, counted from the element at 0 K, of 0.00 eV for Co, in equilibrium with elemental Ru. It would be −0.28 eV on Ru2 and 0.21 eV on Ru1, in the growth that favours each. At saturation the heat on Co is −0.17 eV, with chemical potentials, counted from the elements at 0 K, of −0.47 eV for Pt and 0.00 eV for Co, in equilibrium with elemental Ru and solid Co₃Pt from the Materials Project. With little or no cost even then, it may dissolve far beyond the dilute limit, or form a compound that isn't listed. The host lies 108 meV per atom above its competing phases, which set the chemical potentials. Its own atoms' are on average that much higher, and one element's may be several times that, which would shift the heats.", "Relaxing moves the nearest atoms: 6 Ru by 0.05 Å outwards on average; 6 Co by 0.04 Å outwards on average. By the cell's stress and the host's bulk modulus, each atom of Pt would swell the crystal by 4.7 Å³, or 37% of a mean atom's volume. For the fixed cell's strain, 0.02 eV has been taken off its energy there. The Pt has a moment of 0.15 μB, along the host's. It changes the crystal's net moment by −1.26 μB."]}, "run_times": {"this_property": ["Our DFT code, r²SCAN single point, 12 runs (spin-polarised): from 46 s (48 atoms, 3×3×3 k-mesh) to 5.3 min (48 atoms, 245 k-points) on 16 vCPUs (AMD EPYC), summing to 22 min.", "Our DFT code, r²SCAN relaxation in a fixed cell, 6 runs (48 atoms, 3×3×3 k-mesh, spin-polarised): from 63 s to 2.9 min (both of those: 4 steps) on 16 vCPUs (AMD EPYC), summing to 9.2 min.", "Its runs, timed or not, include those on the perfect crystal, but not any shared ones behind its elements' energies and its competing phases."]}}